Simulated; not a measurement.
{"formula": "BaHg2ZnF8", "space_group": "P2/m", "property": "band gap", "method": {"name": "HSE06, without phonons or spin–orbit coupling, but for the values that name the coupling", "program": "dft", "known_error": "In our tests on 31 oxides and halides of Zn, Cd, Ga, In, Ge, Sn or Sb, HSE06's gap was nearly always narrower than the measured one, by 0.55 eV on average."}, "notes": ["The change that spin–orbit coupling makes to the gap is from HSE06 made self-consistent with it.", "Coordinates of k are in the reciprocal axes of the conventional cell."], "values": {"band_gap_eV": 3.65, "gap_type": "indirect", "valence_top_at": "zone-boundary point k = (0.5, 0, 0)", "conduction_bottom_at": "Γ", "least_direct_gap_eV": 3.84, "least_direct_gap_at": "Γ", "band_gap_with_spin_orbit_eV": 3.58, "least_direct_gap_with_spin_orbit_eV": 3.75}, "structure": {"cell": {"a": 4.572, "b": 7.529, "c": 5.379, "beta": 89.92}, "sites": [["Ba", "1a", 0, 0, 0], ["Hg", "2l", 0.5, 0.2701, 0.5], ["Zn", "1b", 0, 0.5, 0], ["F", "2m", 0.4775, 0, 0.7393], ["F", "2n", 0.3493, 0.5, 0.7671], ["F", "4o", 0.127, 0.2957, 0.2323]], "relaxed_in": "r²SCAN", "starting_structure": "a calculated one from the Alexandria database"}, "ground_state": {"method": "r²SCAN", "program": "dft", "energy_above_hull_meV_per_atom": 78, "band_gap_eV": 2.23, "band_gap_with_spin_orbit_eV": 2.17, "magnetic_order": "none"}, "run_times": {"this_property": ["HSE06 single point with band energies (12 atoms, 60 k-points, bands at 6 k-points): 22 s on 16 vCPUs (Intel Xeon).", "HSE06 single point (12 atoms, 24 k-points): 24 s on 16 vCPUs (Intel Xeon).", "HSE06+SOC single point (12 atoms, 24 k-points): 49 s on 16 vCPUs (Intel Xeon).", "Together these used 25 vCPU-minutes."]}}